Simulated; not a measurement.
{"formula": "BaV(SO4)2", "space_group": "R-3", "property": "phonon spectrum", "method": {"name": "harmonic phonons by finite displacements in r²SCAN+U", "program": "The DFT code for the forces and phonopy 4.13 for the interpolation, with our own scripts for the force constants and sums", "known_error": "In our tests of r²SCAN on magnetic insulators, mostly with a U, the highest optical frequency at Γ, without any longitudinal shift, was typically 1% from the measured one and at worst 35% (17 crystals), and the entropy, which lacks the spins' part, up to 22% too low (4)."}, "notes": ["The force constants are from frozen waves at 4 distinct wavevectors, on a superlattice that is at least 9 Å across.", "The LO–TO splitting is from Born charges and ε∞ found by perturbation theory with PBEsol+U, on the crystal as relaxed in PBEsol+U, with a U of 2.4 eV on V, so the longitudinal modes and the highest frequency are less sure than the rest.", "The optical frequencies at Γ are without the shift of the longitudinal modes.", "On a superlattice under 10 Å across the displacements may be off by 5% or more, since it has few of the long waves on which they rest.", "The sums over the modes are given whether or not the crystal survives to each temperature, and leave out anharmonicity, thermal expansion and the spins' part.", "An instability between the calculated wavevectors could be missed, as could a weak one to a uniform strain.", "The Debye temperature is that of a Debye spectrum with the same mean frequency, and can lie far from the usual one, which rests on the sound waves.", "The dispersion's lines are in the reciprocal axes of the conventional cell, and run from Γ up to the wave that doubles the primitive cell. A point with * is interpolated, which is least sure for the lowest branches, and can make a real mode imaginary. At ζ = 0 the longitudinal modes have their shift for that direction. On a superlattice under 10 Å across, a low mode with * can be off by half or more, as one was in our test of HfVGe.", "Wavevectors q are in the reciprocal axes of the conventional cell.", "The remaining notes are on the crystal's structure and ground state.", "In our tests on oxides, the gap in r²SCAN with a U missed measured ones by 0.5 eV on average, and was about as often too wide as too narrow.", "r²SCAN+U can choose the wrong magnetic order, or give one to a crystal that really has none."], "caution": "The crystal's structure or ground state is in some doubt; see the notes after the results.", "structure": {"cell": {"a": 4.932, "c": 22.141}, "sites": [["Ba", "3a", 0, 0, 0], ["V", "3b", 0, 0, 0.5], ["S", "6c", 0, 0, 0.2449], ["O", "6c", 0, 0, 0.312], ["O", "18f", 0.0133, 0.2922, 0.2246]], "relaxed_in": "r²SCAN+U (U = 1 eV on V)", "starting_structure": "a calculated one from the Alexandria database"}, "values": {"has_imaginary_modes": false, "highest_frequency_cm-1": 1202, "optical_frequencies_at_gamma_cm-1": [95, 95, 112, 139, 139, 141, 141, 175, 192, 214, 214, 272, 277, 277, 331, 453, 453, 464, 464, 586, 599, 633, 633, 634, 634, 990, 992, 1080, 1103, 1103, 1115, 1115, 1162], "highest_longitudinal_frequency_at_gamma_cm-1": 1192, "frequencies_at_zone_boundary_cm-1": {"q = (0, 1/2, 1)": [62, 76, 91, 115, 118, 123, 140, 155, 156, 173, 178, 188, 189, 218, 246, 268, 270, 323, 452, 457, 462, 468, 587, 591, 632, 641, 642, 645, 990, 990, 1090, 1098, 1121, 1123, 1142, 1202], "q = (0, 0, 3/2)": [66, 66, 70, 70, 85, 93, 132, 132, 174, 174, 180, 181, 181, 200, 272, 285, 285, 356, 456, 456, 462, 462, 599, 605, 631, 631, 636, 636, 991, 991, 1104, 1104, 1114, 1114, 1163, 1167], "q = (1/2, 0, 1/2)": [68, 79, 106, 114, 125, 129, 145, 147, 162, 163, 174, 186, 197, 207, 240, 264, 277, 326, 455, 457, 458, 464, 587, 592, 633, 637, 640, 652, 990, 990, 1096, 1102, 1119, 1124, 1145, 1193]}, "dispersion_cm-1": {"(ζ, 0, 0)": {"ζ = 0": [0, 0, 0, 95, 106, 112, 139, 139, 141, 152, 175, 192, 214, 214, 273, 277, 317, 331, 453, 454, 464, 464, 586, 599, 633, 634, 634, 649, 990, 992, 1080, 1103, 1115, 1115, 1162, 1192], "ζ = 3/4*": [53, 60, 82, 103, 118, 120, 134, 148, 155, 164, 173, 187, 197, 214, 244, 277, 302, 319, 455, 458, 460, 465, 584, 596, 633, 634, 638, 652, 989, 991, 1092, 1111, 1117, 1124, 1146, 1186], "ζ = 3/2": [62, 76, 91, 115, 118, 123, 140, 155, 156, 173, 178, 188, 189, 218, 246, 268, 270, 323, 452, 457, 462, 468, 587, 591, 632, 641, 642, 645, 990, 990, 1090, 1098, 1121, 1123, 1142, 1202]}, "(ζ, ζ, 0)": {"ζ = 0": [0, 0, 0, 95, 106, 112, 139, 139, 141, 152, 175, 192, 214, 214, 273, 277, 317, 331, 453, 454, 464, 464, 586, 599, 633, 634, 634, 649, 990, 992, 1080, 1103, 1115, 1115, 1162, 1192], "ζ = 1/3*": [65, 93, 94, 118, 125, 133, 144, 155, 161, 167, 172, 178, 197, 212, 216, 277, 300, 301, 456, 456, 460, 464, 589, 590, 632, 639, 640, 650, 991, 991, 1093, 1095, 1128, 1136, 1141, 1187], "ζ = 1/2": [62, 76, 91, 115, 118, 123, 140, 155, 156, 173, 178, 188, 189, 218, 246, 268, 270, 323, 452, 457, 462, 468, 587, 591, 632, 641, 642, 645, 990, 990, 1090, 1098, 1121, 1123, 1142, 1202]}, "(0, 0, ζ)": {"ζ = 0": [0, 0, 0, 95, 95, 139, 139, 140, 141, 141, 175, 196, 214, 214, 273, 277, 277, 355, 453, 453, 464, 464, 599, 603, 633, 633, 634, 634, 990, 992, 1103, 1103, 1115, 1115, 1161, 1162], "ζ = 3/4*": [38, 38, 45, 88, 88, 125, 133, 133, 155, 155, 178, 198, 202, 202, 272, 281, 281, 355, 454, 454, 463, 463, 599, 604, 632, 632, 635, 635, 991, 991, 1103, 1103, 1114, 1114, 1162, 1165], "ζ = 3/2": [66, 66, 70, 70, 85, 93, 132, 132, 174, 174, 180, 181, 181, 200, 272, 285, 285, 356, 456, 456, 462, 462, 599, 605, 631, 631, 636, 636, 991, 991, 1104, 1104, 1114, 1114, 1163, 1167]}}, "density_of_states": {"bin_width_cm-1": 100, "percent_of_modes": [9, 26, 12, 3, 11, 6, 11, 0, 0, 6, 3, 13, 0]}, "mean_frequency_cm-1": 483, "mean_frequency_by_element_cm-1": {"Ba": 90, "V": 245, "S": 688, "O": 511}, "debye_temperature_of_the_mean_frequency_K": 928, "widest_gap_cm-1": 336, "branch_groups": [{"branches": 18, "range_cm-1": [0, 356], "kinetic_energy_percent": {"O": 56, "Ba": 17, "V": 16, "S": 11}}, {"branches": 4, "range_cm-1": [452, 468], "kinetic_energy_percent": {"O": 98}}, {"branches": 2, "range_cm-1": [583, 605], "kinetic_energy_percent": {"O": 79, "S": 20}}, {"branches": 4, "range_cm-1": [629, 653], "kinetic_energy_percent": {"O": 77, "S": 22}}, {"branches": 2, "range_cm-1": [989, 992], "kinetic_energy_percent": {"O": 100}}, {"branches": 6, "range_cm-1": [1080, 1202], "kinetic_energy_percent": {"O": 56, "S": 44}}], "zero_point_energy_meV_per_atom": 89.9, "vibrational_free_energy_meV_per_atom": {"50 K": 90, "100 K": 88, "200 K": 78, "298 K": 62, "600 K": -19, "1000 K": -177}, "vibrational_entropy_J_per_K_mol_atoms": {"50 K": 1.6, "100 K": 5.5, "200 K": 12.8, "298 K": 18.7, "600 K": 32.0, "1000 K": 43.6}, "isochoric_heat_capacity_J_per_K_mol_atoms": {"50 K": 3.4, "100 K": 8.0, "200 K": 13.2, "298 K": 16.4, "600 K": 21.5, "1000 K": 23.5}, "isochoric_specific_heat_at_298_K_J_per_g_K": 0.518, "mean_on_site_force_constant_N_per_m": {"Ba": 79, "V": 211, "S": 1239, "O": 363}, "rms_displacement_along_one_axis_at_298_K_Å": {"Ba": 0.095, "V": 0.077, "S": 0.077, "O": 0.103}, "rms_displacement_along_one_axis_at_0_K_Å": {"Ba": 0.039, "V": 0.041, "S": 0.041, "O": 0.061}, "rms_displacement_by_axis_at_298_K_Å": {"Ba": {"c": 0.106, "perpendicular to c": 0.089}, "V": {"c": 0.081, "perpendicular to c": 0.075}, "S": {"c": 0.084, "perpendicular to c": 0.074}, "O": {"c": 0.111, "perpendicular to c": 0.099}}}, "ground_state": {"method": "r²SCAN+U", "program": "dft", "energy_above_hull_meV_per_atom": 44, "magnetic_order": "ferromagnetic", "kind_of_order_is_decided_in_this_method": false}, "notes_on_the_results": {"notes": ["The zone's boundary is listed only where a wave doubles the cell. The softest mode there has 83% of its kinetic energy on Ba, and moves the atoms mostly along c. Ba moves furthest.", "The forces are those of its calculated ferromagnetic order at 0 K.", "The remaining notes are on the crystal's structure and ground state.", "The magnetic order is undecided, since the lowest states are too close to rank with confidence."]}, "run_times": {"this_property": ["r²SCAN+U single point (12 atoms, 128 k-points, spin-polarised): 30 s on 4 vCPUs (Intel Xeon).", "r²SCAN+U single point, 59 runs (spin-polarised): from 9 s (12 atoms, 128 k-points) to 92 s (24 atoms, 64 k-points) on 16 vCPUs, summing to 27 min.", "PBEsol+U single point, 2 runs (12 atoms, spin-polarised): 10 s (64 k-points) and 18 s (256 k-points) on 4 vCPUs (Intel Xeon).", "PBEsol+U relaxation (12 atoms, 64 k-points, spin-polarised, 7 steps): 18 s on 4 vCPUs (Intel Xeon).", "PBEsol+U single point with band energies, 2 runs (12 atoms, 256 k-points, spin-polarised): 9 s (bands at 70 k-points) and 34 s (bands at 95 k-points) on 16 vCPUs (AMD EPYC).", "PBEsol+U single point with band energies (12 atoms, 256 k-points, bands at 19 k-points, spin-polarised): 20 s on 4 vCPUs (Intel Xeon).", "PBEsol+U DFPT permittivity and Born charges with their ground state (12 atoms, 64 k-points, further k-points of its own for the field's response, spin-polarised): 21 s on 16 vCPUs (Intel Xeon).", "phonopy, phonon spectrum and thermal properties from given force constants (12 atoms): 4 s on 4 vCPUs (AMD EPYC).", "phonopy, phonon density of states from given force constants (12 atoms): 3 s on 4 vCPUs (AMD EPYC).", "phonopy, phonon dispersion from given force constants (12 atoms): 1 s on 4 vCPUs (AMD EPYC).", "Together these used 7.6 vCPU-hours."]}}